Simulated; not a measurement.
{"formula": "MnCoGa2", "space_group": "P4/mmm", "property": "phonon-limited electrical resistivity", "method": {"name": "Harmonic phonons and their coupling to each spin's electrons by linear response in PBEsol, without spin–orbit coupling, and then the Boltzmann equation with the spins held in the ground state's order, whose result our own script scales to the converged plasma energies", "program": "dft", "known_error": "It leaves out magnons and disorder of the spins, and in our tests it gave 0.24 to 0.79 times the measured resistivities of seven magnets that are ordered at 300 K, and Fe's current a polarisation of 21%, against 77% measured in a film (arXiv:2412.20531)."}, "notes": ["The mesh of phonons stands for a supercell 11 Å wide.", "The resistivity that is given without an axis is the inverse of the conductivity's mean over directions, any mean free path is a mean too, and each plasma energy a root mean square.", "The current is shared between the spins by Ziman's formula, as if only phonons scattered, and no collision flipped a spin.", "Magnons and disorder of the spins are left out. They add to the resistivity and mix the two spins' currents, the more so the nearer the ordering temperature is, which isn't calculated here.", "A magnet's phonons are interpolated plainly, with no correction from the mesh for the Fermi surface, which can put λ a fifth or more off.", "These numbers are for spins that are held in order, which can itself make directions differ. If the real crystal orders only below 300 K, or not at all, then at 300 K its current isn't polarised, and any disordered moments may scatter more than the phonons do.", "It's in PBEsol since we don't run r²SCAN's linear response on magnets.", "The remaining notes are on the crystal's structure and ground state.", "r²SCAN puts the magnetic metals Cr, Fe and Co too low in energy beside many of their compounds, so one that has been made can seem unstable, most of all where that element is among its competing phases.", "r²SCAN can give a metal moments that are too large, or that the real one lacks, and can choose the wrong order."], "caution": "Some of these results are doubtful; see the notes after them.", "values": {"resistivity_300K_microohm_cm": 9.2, "resistivity_by_axis_300K_microohm_cm": {"a": 10, "c": 7.7}, "current_weighted_mean_free_path_300K_nm": 18, "currents_spin_polarisation_towards_the_majority_percent": 52, "largest_size_of_that_polarisation_along_any_direction_percent": 55, "carriers_by_spin": {"majority": {"plasma_energy_eV": 3.9, "states_at_fermi_level_per_eV_per_atom": 0.18, "electron_phonon_coupling_lambda": 0.16, "transport_electron_phonon_coupling": 0.19}, "minority": {"plasma_energy_eV": 2.7, "states_at_fermi_level_per_eV_per_atom": 0.24, "electron_phonon_coupling_lambda": 0.26, "transport_electron_phonon_coupling": 0.29}}}, "structure": {"cell": {"a": 2.808, "c": 6.494}, "sites": [["Mn", "1a", 0, 0, 0], ["Co", "1b", 0, 0, 0.5], ["Ga", "2h", 0.5, 0.5, 0.2746]], "relaxed_in": "r²SCAN", "starting_structure": "a calculated one from the Alexandria database"}, "ground_state": {"method": "r²SCAN", "program": "dft", "energy_above_hull_meV_per_atom": 49, "magnetic_order": "ferrimagnetic"}, "notes_on_the_results": {"notes": ["The values aren't for the structure given, but for the one to which it relaxes again in PBEsol, where its volume is 5.6% smaller. The moments within its atoms' spheres are 41% below the ground state's, and its net moment is 2.27 μB per formula unit, against the ground state's 2.58.", "Any mean free path isn't scaled to the converged plasma energies, and its convergence wasn't checked. With an eighth of the points on the mesh for the Fermi surface, the resistivity differs by up to 1%. For any spin that carries much of the current, the full mesh's density of states is within 3% of the converged one. The phonons' own mesh wasn't refined."]}, "run_times": {"this_property": ["PBEsol single point (4 atoms, 192 k-points, spin-polarised): 5 s on 4 vCPUs (Intel Xeon).", "PBEsol relaxation (4 atoms, 726 k-points, spin-polarised, 7 steps): 15 s on 4 vCPUs (Intel Xeon).", "PBEsol relaxation (4 atoms, 4,332 k-points, spin-polarised, 5 steps): 20 s on 16 vCPUs (Intel Xeon).", "PBEsol DFPT electron–phonon coupling with its ground state and Boltzmann resistivity (4 atoms, 864 k-points, 32-point q-mesh, 16,384-point fine k- and q-mesh, spin-polarised): 17 min on 60 vCPUs (Intel Xeon).", "Together these used 17 vCPU-hours."]}}